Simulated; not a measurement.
{"material": "amorphous Si₄₅Al₄₁Zr₁₄ oxide", "nominal_atomic_percent": {"Al": 14.67, "O": 64.22, "Si": 16.1, "Zr": 5.01}, "how_its_cells_were_made": "The learned potential PET-MAD-S 1.6 cooled 6 melts of about 100 atoms (starting temperature 4100 to 4400 K) at 90 to 96 K/ps, with its pressure corrected to DFT's, to 45% of their starting temperature, and then to 300 K in a few ps. VASP, in r²SCAN+rVV10 without spin, then relaxed each glass's atoms and volume at 0 K. Springs kept the hot anions from pairing. So fast a quench leaves more disorder than a real glass has, and the composition may really crystallise or unmix.", "cell": "Number 1 of 6. One cell's values scatter about the glass's.", "atoms_in_the_cell": {"Al": 14, "O": 63, "Si": 16, "Zr": 5}, "structure": {"method": "A learned potential's quench, last relaxed in r²SCAN+rVV10 by our DFT code.", "cubic_cell_side_angstrom": 10.801, "positions_angstrom": {"Al": [[0.76, 7.44, 7.6], [7.64, 0.28, 3.43], [5.88, 1.35, 5.56], [6.19, 8.49, 2.34], [2.93, 3.74, 2.6], [5.86, 7.46, 5.54], [3.43, 5.89, 9.53], [4.92, 5.15, 1.42], [6.04, 0.44, 0.9], [4.26, 2.09, 7.86], [8.22, 3.55, 5.93], [1.02, 2.01, 2.02], [5.57, 4.28, 4.59], [8.03, 10.16, 9.67]], "O": [[2.32, 7.89, 2.74], [4.06, 3.52, 1.17], [2.6, 1.63, 8.11], [6.35, 10.42, 10.16], [0.39, 8.69, 4.53], [3.05, 10.22, 3.24], [2.66, 4.34, 9.86], [4.07, 3.24, 6.63], [3.75, 3.83, 4.28], [6.48, 7.92, 3.95], [7.26, 0.14, 5.23], [5.31, 0.85, 7.17], [6.72, 2.0, 0.54], [9.2, 0.21, 2.66], [9.8, 4.19, 9.8], [0.18, 6.64, 6.16], [5.63, 8.01, 9.11], [4.49, 6.28, 0.08], [1.49, 2.99, 5.63], [7.76, 5.79, 9.0], [0.84, 6.09, 3.61], [0.55, 0.43, 5.59], [9.33, 6.52, 0.41], [2.41, 6.87, 8.22], [0.54, 0.35, 1.29], [8.34, 4.44, 4.45], [6.27, 4.61, 0.2], [0.18, 2.12, 3.58], [7.69, 10.46, 7.96], [7.38, 1.98, 3.27], [0.93, 9.11, 7.1], [3.25, 5.51, 2.42], [5.89, 4.82, 2.91], [4.26, 7.57, 6.26], [1.12, 10.61, 9.6], [4.52, 0.74, 1.58], [6.64, 8.75, 6.53], [9.31, 9.58, 6.05], [10.61, 8.84, 0.34], [8.3, 8.45, 9.95], [8.93, 4.23, 7.29], [3.76, 10.46, 9.22], [2.64, 1.94, 2.84], [4.63, 8.63, 1.72], [4.81, 2.74, 9.58], [6.91, 7.1, 1.52], [8.96, 4.7, 2.12], [10.55, 7.32, 8.98], [4.78, 1.12, 4.26], [9.5, 2.37, 5.44], [6.23, 5.77, 5.29], [2.55, 1.73, 10.65], [2.73, 5.37, 6.09], [9.98, 2.35, 1.31], [9.05, 0.3, 10.66], [9.24, 7.01, 4.08], [4.51, 5.62, 8.15], [6.78, 10.17, 2.19], [1.32, 3.72, 1.75], [1.16, 6.24, 0.94], [2.43, 9.46, 0.71], [7.4, 3.19, 9.08], [6.51, 3.01, 5.61]], "Si": [[0.28, 1.96, 5.19], [3.83, 0.81, 3.01], [3.56, 6.37, 7.08], [0.98, 9.91, 0.25], [1.87, 6.41, 2.37], [3.16, 9.06, 2.1], [9.68, 0.73, 1.23], [10.78, 7.09, 4.63], [0.16, 9.66, 5.82], [8.53, 4.39, 8.81], [2.48, 0.65, 9.35], [3.41, 3.11, 10.53], [7.81, 9.88, 6.44], [9.75, 7.74, 10.28], [6.38, 3.15, 10.32], [2.89, 3.81, 5.72]], "Zr": [[10.45, 4.86, 0.73], [5.42, 9.77, 8.42], [9.03, 2.97, 3.21], [6.63, 6.73, 10.26], [7.68, 6.07, 3.35]]}}, "density": {"method": "The volume that VASP's r²SCAN+rVV10 gave after the learned potential's quench.", "known_error": "It was 4% from the measured density (root mean square) in 45 oxide glasses and dense films.", "g_per_cm3": 3.02}, "thermal_conductivity": {"method": "Calculated by the harmonic theory of Allen and Feldman, in r²SCAN+rVV10 without spin, by our plane-wave PAW DFT code. That relaxed the cell's atoms again at its volume, to 0.003 eV/Å, and found its force constants by perturbation theory, at 500 eV and Γ. They were interpolated to 4×4×4 wavevectors, with the long-ranged forces of the Born charges. A mode's diffusivity sums its couplings to the others by the heat flux, and we gave that sum's delta function a Gaussian's standard deviation of 1.5 meV, which is four spacings of the lower half of the modes. The modes have Bose–Einstein statistics, and the structure is frozen at every temperature. Anharmonicity, the long free paths of sound waves, any electrons' heat and a film's interfaces are left out.", "known_error": "It usually reads low, and it failed its check on films. For about 55 bulk oxide glasses at room temperature, it gave a median 0.8 of the measured value, and 0.65 to 1.1 for eight in ten. About a quarter of those were measured as diffusivities, which we multiplied by our own heat capacities. For 19 oxide and nitride films the median was 0.8 too, but that range was 0.5 to 1.6, and it predicted the changes between one laboratory's films no better than assuming none. In–Zn and In–Ga–Zn oxides read 0.45 to 0.75, and no oxide of Hf or Zr could be checked. Other temperatures are nearly unchecked, and the cold values can be much lower still, as Si₃N₄'s was at 100 K.", "at_300_k_w_per_m_k": 0.947, "along_x_y_and_z_at_300_k_w_per_m_k": [0.968, 0.983, 0.89], "by_temperature_w_per_m_k": {"100 K": 0.441, "150 K": 0.633, "200 K": 0.771, "250 K": 0.872, "300 K": 0.947, "400 K": 1.05, "500 K": 1.11, "600 K": 1.14}}, "dielectric_response": {"method": "Perturbation theory in r²SCAN+rVV10 by our DFT code, on a shifted 2×2×2 mesh, with the ions' part from the harmonic modes at Γ. One soft mode can dominate that part in a cell.", "known_error": "These weren't themselves checked against measurements. In 356 oxide cells both constants were a median 2% above those of a method in VASP, whose static constant erred by about 25% against measured oxides. That one was 1.6 to 1.8 times too high for five of nine films with much La or Zr, and only 0.4 to 0.6 of the four highest measured constants, those of Nb₂O₅, SrTa₂O₆, LaLuO₃ and a bismuth borate.", "electronic_dielectric_constant": 2.71, "static_dielectric_constant": 7.63, "mean_born_charges_e": {"Al": 2.76, "O": -1.8, "Si": 3.28, "Zr": 4.45}}, "run_times": ["r²SCAN+rVV10 relaxation, perturbation theory with a field and Allen–Feldman sums in our DFT code (98 atoms): 427 s on 16 vCPUs (AMD EPYC)."]}